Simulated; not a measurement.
{"formula": "BaZn(SeO4)2", "space_group": "R-3", "property": "refractive index and optical absorption", "method": {"name": "r²SCAN by independent particles, moved to HSE06's gap, without excitons, local fields, phonons or spin–orbit coupling", "program": "dft", "known_error": "In our tests on 54 crystals with direct gaps over 1.2 eV, it missed the refractive index measured below the gap by 3% on average, while Abbe numbers were about a quarter too high, and absorption near the edge was often only half the measured."}, "notes": ["Coordinates of k are in the reciprocal axes of the conventional cell.", "The remaining notes are on the crystal's structure and ground state.", "The gap in r²SCAN is typically 20 to 30% too narrow, by our tests."], "values": {"refractive_index_at_long_wavelengths": 1.79, "electronic_permittivity": 3.19, "refractive_index_at_589_nm": 1.81, "refractive_index_at_589_nm_by_polarisation": {"across c": 1.83, "along c": 1.77}, "birefringence_at_long_wavelengths": 0.05, "birefringence_at_589_nm": 0.053, "abbe_number": 51, "onset_of_direct_absorption_at_1_per_μm_eV": 5.99, "onset_above_band_gap_eV": 0.62, "onset_of_direct_absorption_at_10_per_μm_eV": 6.4, "direct_absorption_at_589_nm_per_μm": 0, "efficiency_of_an_ideal_solar_cell_0.5_μm_thick_by_direct_absorption_percent": 0.0}, "structure": {"cell": {"a": 5.031, "c": 22.607}, "sites": [["Ba", "3a", 0, 0, 0], ["Zn", "3b", 0, 0, 0.5], ["Se", "6c", 0, 0, 0.2415], ["O", "6c", 0, 0, 0.3146], ["O", "18f", 0.013, 0.3567, 0.8882]], "relaxed_in": "r²SCAN", "starting_structure": "a calculated one from the Alexandria database"}, "ground_state": {"method": "r²SCAN", "program": "dft", "energy_above_hull_meV_per_atom": 23, "magnetic_order": "none"}, "notes_on_the_results": {"notes": ["Every transition is moved up by 1.31 eV, which makes the least direct gap 5.56 eV, as in HSE06. The band gap in HSE06 is 5.37 eV, and without phonons nothing is absorbed between the two.", "The transition across r²SCAN's least direct gap, at a point near k = (0, 0, 0.2), is weak: its Kane energy 2|p|²/m is 0.06 eV, as a mean over polarisations (0.10 across c and 0.00 along c). That is summed over the 2 transitions within about 0.03 eV of the lowest. The first transition at that point whose mean Kane energy is 1 eV or more lies 0.47 eV higher.", "Direct absorption that is under 1 per μm, but can still matter in a thick piece, begins at the least direct gap of 5.56 eV.", "The polarisations' onsets lie close together: their spread, from where one reaches 1 per μm to where all do, is 0.02 eV.", "Up to 13 eV, the mean ε₂, smoothed, has 6 peaks, of which the lowest in energy and the most prominent are 2.6 at 7.3 eV, 3.7 at 9.5 eV, 3.7 at 10.3 eV and 3.7 at 12.1 eV.", "The onsets share the error of HSE06's gap. In our tests on crystals other than halides to which it gave 4 to 6 eV, HSE06 missed 14 measured band gaps by 0.4 eV on average, nearly always too narrow, and 28 edges of absorption by as much, either way."]}, "run_times": {"this_property": ["HSE06 single point with band energies (12 atoms, 32 k-points, bands at 2 k-points): 12 s on 16 vCPUs (AMD EPYC).", "r²SCAN single point with independent-particle optics, 2 runs (12 atoms, 108 k-points): 10 s (1 k-point for the optics, 27 empty bands) and 4.0 min (42 empty bands) on 4 vCPUs (AMD EPYC).", "Together these used 20 vCPU-minutes."]}}